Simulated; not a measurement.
{"what": "One Ar atom of 50 eV hits α-cristobalite SiO₂(101) with 4.9 Si–H per nm², along the normal, as an ion from a plasma would", "aimed_at": "a point 0.1 Å from the highest Si atom", "series": "Other records change one of the energy, the projectile, the angle, the aim and the surface.", "method": "Born–Oppenheimer dynamics on r²SCAN forces from plane-wave PAW DFT in VASP, at a cutoff of 400 eV, with the PAW files O_GW_new, Si_GW, H_GW and Ar_GW, the Γ point, Gaussian smearing of 0.08 eV and no dipole correction. Our script moved the atoms by velocity Verlet, with a varying time step. The slab was relaxed in r²SCAN, to forces of 0.03 eV/Å, and starts at rest, with no thermal or zero-point motion. The Ar arrives as a neutral atom with 50 eV far from the surface, and stands for an ion that has been neutralised on its way in. The atoms at the slab's back are on weak springs, with friction and a mass of at least 16 daltons, so that they take up the shock as a deep solid would. Atoms over 5.1 Å to the side of the first contact have a weaker friction, which takes up what would have spread sideways, unless the projectile has touched them or they're off their sites. Spin-polarised states are tried as atoms come loose. They're also tried every 70 steps while a bond is broken. From 93 fs on, up to 32 more trials come every four steps while a recoil of B, C, N, O, S, Se, Mo or W that has been torn from its bonds has no moment, or has come back with a high spin (when a lower one is tried), and up to 20 of them every ten steps while a bond is broken and there's no spin. A torn recoil counts as loose. If a trial's state is lower, and the atom or group that gains the moment is loose, that gets the difference back as motion, having been pulled back by too high a state. Otherwise the difference is lost. Whatever comes clear of the slab is taken out of the cell, and its energy is corrected for the rest of its way by calculating it and the slab apart. The run ends 60 fs after the last atom had 1 eV or was on its way out, or at a limit of time or steps. It goes on for up to 510 fs after the hardest collision while a halogen, or a projectile heavier than He, is driven in and most of the energy is potential, since it may then rebound. If a bond has changed, an atom other than H is over 2 Å from its place, or the slab has gained or lost an atom, it's then relaxed with its back held, which is a sudden quench.", "surface": "The slab was cut from the bulk crystal, with two sheets of tetrahedra. Its lowest layers are held at the bulk's places, and their cut bonds are capped with H. Its top was annealed with the learned potential PET-MAD-S 1.6, and r²SCAN+rVV10 then chose among several forms. For this impact it was thickened by 4.0 Å of its crystal. The cell is Si₄₈O₈₈H₁₆, over 163 Å², and 12.1 Å thick. Here only 40 atoms count as its back, and the rest are free.", "known_errors": "This is one trajectory, and no yield or mean. The first collision changes smoothly with the aim and the energy, but what leaves and what damage stays can change wholly with a shift of a few tenths of an Å, as a real surface's vibrations would bring. The surface is undamaged, where one under a plasma is soon disordered. The electrons stay in their ground state, so an ion's neutralisation energy and any heating of the electrons are left out. Along the part of its path that lies no more than 1 Å outside the slab, Lindhard and Scharff's formula puts the projectile's loss to them at 1.0 eV (2% of its energy), which is only a rough guide for so slow an atom, and ignores the slab's gap, which should lessen it. The usual cells' sizes and frictions were tested with the learned potential NEP89 and a ZBL repulsion, on 780 impacts of Ar at 25 to 75 eV on 13 surfaces, against cells of about 800 to 1,500 atoms, which for the amorphous ones were wider but no deeper. The projectile's fate was the same in 97%, and the energy that it kept differed by a mean 0.4% of the impact's. Where either cell lost an atom off its top, both lost as many in about 70%. The counts of broken bonds differed by 28% of their mean. This sort of impact hasn't been checked against measurements.", "depths": "Depths count down from the host's top, which is the highest atom of its own elements in the slab at rest, outside any loose molecule, and are negative above that. Bonds are judged by distance.", "first_atoms_near_the_line_of_flight_in_r²SCAN": [{"atom": "H", "depth_Å": -1.29, "off_the_line_by_Å": 0.68, "bonded_to": "1 Si", "its_shortest_bond_Å": 1.47, "Bader_charge_e": -0.65}, {"atom": "Si", "depth_Å": 0.04, "off_the_line_by_Å": 0.1, "bonded_to": "3 O and 1 H", "its_shortest_bond_Å": 1.47, "Bader_charge_e": 3.09}, {"atom": "O", "depth_Å": 0.0, "off_the_line_by_Å": 1.53, "bonded_to": "2 Si", "its_shortest_bond_Å": 1.62, "Bader_charge_e": -1.61}, {"atom": "O", "depth_Å": 0.4, "off_the_line_by_Å": 1.65, "bonded_to": "2 Si", "its_shortest_bond_Å": 1.62, "Bader_charge_e": -1.62}], "outcome_in_r²SCAN": "The Ar is reflected, and keeps 1.00 eV (2.0% of its energy). Nothing else leaves within 374 fs. Once relaxed, atoms of the slab that have moved by over 1 Å: 5 Si, 13 O and 3 H (the deepest began 5.5 Å beneath the host's top), of which 5 took a like atom's place. The furthest move is 5.99 Å. Bonds between its remaining atoms that are broken: 6 Si–O and 1 Si–H. New ones: 6 Si–O and 1 Si–H (1.47 to 1.76 Å).", "the_trajectory_in_r²SCAN": {"fs": 374, "steps": 278, "the_projectile's_greatest_depth_Å": -0.76, "its_closest_approaches_Å": {"H": 1.63, "O": 1.82, "Si": 1.37}, "falls_to_a_lower_electronic_state": ["0.56 eV at 94 fs"], "what_came_clear": [{"what": "Ar", "through": "the top", "clear_after_fs": 314, "kinetic_energy_far_away_eV": 1.0, "degrees_from_the_normal": 32, "turned_by_degrees": 148, "cost_of_the_rest_of_its_way_when_taken_out_eV": 0.01}], "greatest_kinetic_energy_of_one_of_the_slab's_atoms_eV": {"Si": {"in_the_trajectory": 24.26, "from_a_head-on_collision_of_two_free_atoms": 48.48}, "O": {"in_the_trajectory": 5.12, "from_a_head-on_collision_of_two_free_atoms": 40.84}, "H": {"in_the_trajectory": 3.22, "from_a_head-on_collision_of_two_free_atoms": 4.8}}, "where_the_energy_is_at_the_end_eV": {"the_motion_of_all_that_left": 1.0, "the_motion_of_all_that_stayed": 7.33, "potential_energy": 25.02, "taken_up_by_friction": 16.55, "lost_in_changes_of_electronic_state": 0.56, "lost_by_the_total's_error": -0.45}, "some_steps": {"columns": ["fs", "the projectile's depth, Å", "its kinetic energy, eV", "its nearest atom, Å", "the slab's kinetic energy, eV", "the potential energy, eV"], "rows": [[0.8, -4.16, 50.0, "H 2.95", 0.0, 0.0], [5.0, -3.51, 49.83, "H 2.33", 0.0, 0.16], [9.2, -2.87, 48.67, "H 1.81", 0.1, 1.2], [13.4, -2.23, 44.64, "H 1.65", 1.54, 3.79], [18.1, -1.57, 37.4, "Si 1.68", 3.51, 9.0], [22.6, -1.06, 12.93, "Si 1.37", 12.79, 24.23], [24.7, -0.94, 4.59, "Si 1.46", 23.03, 22.26], [56.9, -0.93, 1.25, "O 2.67", 19.73, 28.88], [105.6, -1.56, 1.32, "H 2.86", 15.63, 31.5], [156.0, -2.22, 1.16, "H 2.61", 13.12, 30.89], [240.9, -3.44, 0.91, "H 2.46", 10.08, 28.9], [297.4, -4.43, 1.0, "H 2.84", 10.27, 25.88], [337.9, null, null, null, 8.16, 25.91]]}}, "the_hardest_collision": {"about": "The step with the greatest force on the projectile, before anything had left. Its potential energy counts from the slab at rest and the projectile far away, and is a single point in each method on r²SCAN's structures.", "fs": 22.6, "depth_Å": -1.06, "nearest_atom": "Si", "distance_Å": 1.37, "r²SCAN_force_eV_per_Å": 74.4, "the_projectile's_kinetic_energy_eV": 12.93, "potential_energy_eV": {"r²SCAN": 24.23, "r²SCAN+rVV10": 24.07, "PBEsol": 23.45, "RPBE": 24.96}, "the_methods'_spread": "1.51 eV, which is 3% of the impact's energy"}, "afterwards": {"about": "The slab was relaxed in r²SCAN to forces of 0.04 eV/Å, which can leave a few tenths of an eV of strain. The lasting energy is that of this slab, and of each atom or group that was taken out, relaxed and at rest, over the untouched slab's and the free projectile's. The other methods' are single points on r²SCAN's structures.", "lasting_energy_eV (negative is downhill)": {"r²SCAN": 13.8, "r²SCAN+rVV10": 13.86, "PBEsol": 13.07, "RPBE": 12.99}, "methods_on_its_sign": "they agree", "starting_places_with_no_like_atom_within_1_Å": "3 Si, 11 O and 2 H", "the_furthest_moves_of_over_1_Å": ["Si from -0.09 -0.03 -0.04 to 1.52 -2.43 -5.29", "O from 0.11 -1.17 -1.19 to 1.78 -0.96 -5.89", "H from -0.24 -0.63 1.29 to 0.19 -4.07 0.72", "Si from 1.12 -2.38 -1.54 to 3.15 -3.51 -0.80", "O from 1.75 -2.14 -3.01 to 3.69 -2.94 -2.22", "H from 3.49 -3.81 1.29 to 5.52 -4.06 1.89", "O from 2.24 -1.60 -5.51 to 1.53 -2.20 -3.63", "H from -0.25 -4.35 0.83 to -1.18 -5.92 1.47", "Si from 1.66 -2.73 -4.51 to 2.27 -3.41 -2.93", "O from 2.28 -2.39 -0.40 to 3.59 -2.77 0.58"]}, "starting_structure": {"about": "36 atoms at and beneath the first contact, relaxed in r²SCAN. All places are in Cartesian Å, with x and y from the aim, and z from the host's top. The line of flight crosses x = y = 0 at z = -0.04.", "cell": [[12.857, 0.0, 0.0], [-2.052, 12.692, 0.0], [0.0, 0.0, 26.1]], "r²SCAN_gap_on_these_k-points_eV": 6.92, "atoms": ["H -0.24 -0.63 1.29", "H -3.97 2.54 1.29", "H 3.49 -3.81 1.29", "H -3.98 -1.18 0.83", "H -0.25 -4.35 0.83", "O 1.18 0.98 0.00", "O -2.55 4.15 0.00", "O 4.90 -2.20 0.00", "Si -0.09 -0.03 -0.04", "Si 3.63 -3.21 -0.04", "Si -3.82 3.14 -0.04", "O -1.45 0.79 -0.40", "O 2.28 -2.39 -0.40", "Si -4.00 -1.72 -0.54", "Si 1.40 4.63 -0.54", "Si -0.27 -4.89 -0.54", "Si 5.13 1.46 -0.54", "O 2.31 3.28 -0.59", "O -3.09 -3.06 -0.59", "O 3.63 1.05 -0.99", "O -0.10 4.22 -0.99", "Si 2.16 1.73 -1.04", "Si -1.56 4.91 -1.04", "O 0.11 -1.17 -1.19", "O -3.62 2.00 -1.19", "Si 1.12 -2.38 -1.54", "Si -2.61 0.79 -1.54", "O -3.40 -0.62 -1.58", "O 0.32 -3.79 -1.58", "O 1.55 1.59 -2.53", "O -1.97 1.03 -3.01", "O 1.75 -2.14 -3.01", "Si 1.80 2.19 -4.01", "O 0.50 3.02 -4.46", "Si -2.07 0.45 -4.51", "O -1.17 -0.88 -4.66"]}, "run_times": ["r²SCAN relaxation in VASP (152 atoms): 2,424 s on 32 vCPUs (Intel Xeon).", "single points of a free atom or molecule in VASP, in several spin states (r²SCAN) (1 atoms): 32 s on 16 vCPUs (AMD EPYC).", "a leg of a r²SCAN trajectory in VASP, 13 runs (153 atoms): 6,839 to 7,884 s each on 32 vCPUs (AMD EPYC).", "r²SCAN relaxation in VASP, after an impact, 2 runs (152 atoms): 2,556 to 8,805 s each on 32 vCPUs (Intel Xeon).", "single points in VASP (r²SCAN, r²SCAN+rVV10, PBEsol, RPBE), 3 runs (152 to 153 atoms): 372 to 528 s each on 32 vCPUs (AMD EPYC, Intel Xeon).", "single points of a free atom or molecule in VASP, in several spin states (r²SCAN, r²SCAN+rVV10, PBEsol, RPBE) (1 atoms): 54 s on 16 vCPUs (AMD EPYC).", "r²SCAN single point in VASP, with Bader's charges by critic2 (152 atoms): 239 s on 32 vCPUs (AMD EPYC)."]}